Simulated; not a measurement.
{"formula": "C20H18FeO", "space_group": "P2_1", "property": "orbital make-up of the electronic states", "method": {"name": "r²SCAN+rVV10, with Löwdin's projections of the states", "program": "our DFT code", "known_error": "In our tests on 61 crystals, our DFT code and VASP agreed within 0.05 eV on a centre and 1 point on a share nine times in ten, but another choice of orbitals often changes a share by 10 to 60% of itself, and typically moves a centre by 0.1 eV, or by 0.3 for an early metal's d and 0.7 for a metal's p."}, "notes": ["Our DFT code projects the states on free atoms' orbitals, made orthogonal by Löwdin's method, and our own script averages over energy, so counts and shares are approximate.", "A shell's centre is the mean energy of the middle 80% of its filled states, over all its element's atoms, and its marks are the means around their 10% and 90% points. Its count includes its share of the bonds, so a formally empty shell has one too.", "What a shell has below the lowest energy that is counted, as in the 2s bands of N, O and F, is left out, so its count can be short.", "Energies are from the valence-band top, and states are counted down to −12 eV. A shell may have gaps between its marks, so its centre is a mean and needn't be a level. Weight in a distant band can pull a mark far out, and the centre too.", "The shares of the highest filled and the lowest empty state are means over any states that are degenerate with them. Those within 0.3 eV can differ, since a flatter band nearby can outweigh that state.", "The rest of the states lies in shells that aren't named, such as most elements' outer s, or in no orbital, as between the atoms. Most metals' empty p shells aren't projected on, so their neighbours' counts and shares take in part of that weight.", "The remaining notes are on the crystal's structure and ground state.", "In a crystal of molecules, the gap in r²SCAN+rVV10 was typically 35 to 45% narrower than by G₀W₀ in our tests."], "structure": {"cell": {"a": 7.257, "b": 10.399, "c": 9.671, "beta": 99.86}, "sites": [["Fe", "2a", 0.237, -0.001, 0.4242], ["H", "2a", 0.0433, 0.2009, 0.1312], ["H", "2a", 0.0664, 0.4638, 0.4404], ["H", "2a", 0.124, 0.574, 0.6957], ["H", "2a", 0.0889, 0.9473, 0.1427], ["H", "2a", 0.1006, 0.1659, 0.869], ["H", "2a", 0.181, 0.7702, 0.5583], ["H", "2a", 0.229, 0.5926, 0.1673], ["H", "2a", 0.2295, 0.2656, 0.3921], ["H", "2a", 0.2378, 0.1639, 0.6481], ["H", "2a", 0.3009, 0.3609, 0.1649], ["H", "2a", 0.268, 0.6507, 0.9329], ["H", "2a", 0.2797, 0.7618, 0.3031], ["H", "2a", 0.2913, 0.3401, 0.7979], ["H", "2a", 0.3578, 1.0069, 0.9065], ["H", "2a", 0.3432, 0.1532, 0.1466], ["H", "2a", 0.3882, 0.4385, 0.5646], ["H", "2a", 0.4699, 0.5425, 0.8187], ["H", "2a", 0.4736, 0.961, 0.6754], ["C", "2a", -0.007, 0.9319, 0.4703], ["C", "2a", 0.0124, 0.303, 0.1304], ["C", "2a", 0.0364, 0.491, 0.6654], ["C", "2a", 0.0692, 0.064, 0.869], ["C", "2a", 0.077, 0.9247, 0.2499], ["C", "2a", 0.1161, 0.5231, 0.1504], ["C", "2a", 0.1233, 0.8292, 0.4695], ["C", "2a", 0.1568, 0.3926, 0.15], ["C", "2a", 0.173, 0.8435, 0.8902], ["C", "2a", 0.1757, 0.825, 0.3338], ["C", "2a", 0.2135, 0.9746, 0.8897], ["C", "2a", 0.3158, 0.1861, 0.4359], ["C", "2a", 0.3275, 0.7443, 0.9101], ["C", "2a", 0.3224, 0.1333, 0.5726], ["C", "2a", 0.4016, 0.3101, 0.879], ["C", "2a", 0.4371, 0.1116, 0.3649], ["C", "2a", 0.4479, 0.0264, 0.5875], ["C", "2a", 0.4757, 0.7779, 0.0272], ["C", "2a", 0.4807, 0.5134, 0.5403], ["C", "2a", 0.4719, 0.1304, 0.2194], ["O", "2a", 0.3965, 0.7344, 0.7806]], "relaxed_in": "r²SCAN+rVV10", "starting_structure": "a measured one from the Crystallography Open Database"}, "values": {"filled_shells": {"Fe 3d": {"electrons_per_atom": 6.7, "centre_eV": -0.59, "lower_mark_eV": -3.6, "upper_mark_eV": 0.0}, "H 1s": {"electrons_per_atom": 0.7, "centre_eV": -6.95, "lower_mark_eV": -9.8, "upper_mark_eV": -4.1}, "C 2p": {"electrons_per_atom": 2.8, "centre_eV": -5.46, "lower_mark_eV": -9.5, "upper_mark_eV": -2.1}, "O 2p": {"electrons_per_atom": 4.3, "centre_eV": -4.88, "lower_mark_eV": -8.9, "upper_mark_eV": -2.2}}, "shares_within_0.3_eV_of_the_valence_band_top_percent": {"Fe 3d": 81, "C 2p": 18, "the rest": 1}, "shares_within_0.3_eV_of_the_conduction_band_bottom_percent": {"C 2p": 85, "Fe 3d": 3, "O 2p": 2, "H 1s": 1, "the rest": 8}, "shares_of_the_highest_filled_state_percent": {"Fe 3d": 82, "C 2p": 16, "the rest": 1}, "shares_of_the_lowest_empty_state_percent": {"C 2p": 82, "Fe 3d": 5, "O 2p": 3, "H 1s": 1, "the rest": 9}}, "ground_state": {"method": "r²SCAN+rVV10", "program": "our DFT code", "energy_above_hull_meV_per_atom": 252, "magnetic_order": "none"}, "notes_on_the_results": {"notes": ["The remaining notes are on the crystal's structure and ground state.", "Its volume ends 7% smaller than in the measured structure from which it began. The calculation leaves out thermal and zero-point expansion."]}, "run_times": {"this_property": ["Our DFT code, r²SCAN+rVV10 single point with density of states (80 atoms, 36 k-points, 288-point k-mesh for the density of states): 6.5 min on 16 vCPUs (Intel Xeon)."]}}